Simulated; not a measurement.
{"fragment": "PH3", "formula": "PH3", "face": "MnP-type RhSi(011)", "about": "Part of a network of reactions for the thermal atomic layer deposition of RhSi on itself. The slab was cut from the crystal at rev-vdW-DF2's lattice (a = 5.570, b = 3.107, c = 6.393 Å), and is 7.0 Å thick, with its lowest 50% of atoms held and Si outermost. In rev-vdW-DF2 it had the lowest surface energy of 38 endings of 9 low-index faces that aren't polar, each in its smallest cell, at chemical potentials midway between those of the film's equilibria with its two neighbouring solids. In rev-vdW-DF2's tests of this slab with Cl, CO and an adatom, a finer k-mesh than the energies' moved an energy of adsorption by up to 0.02 eV (1.2%), and more held layers by 0.05 eV (3.8%), where the percentages are of those energies' mean size. The film is taken to be this form of the crystal, though it may grow in another, or be amorphous.", "method": "Plane-wave PAW DFT. rev-vdW-DF2 made the structures and vibrations, from starts that learned potentials proposed, and r²SCAN+rVV10, optB88-vdW and RPBE are single points on those structures. optB88-vdW is close kin to rev-vdW-DF2, so their agreement shows little, and RPBE has no dispersion, so it binds large fragments too weakly. A star marks what is adsorbed. Each fragment is alone in its cell on a clean face, where a film that grows is crowded and rough. Energies are electronic, with no zero-point energy unless they say so. The slab is Rh48Si48, with its lowest 48 atoms held, in a cell of 1.58 nm² by 22.5 Å, with a dipole correction. Its k-mesh is 2×2 shifted for structures and 2×2 shifted for energies, which are extrapolated from a Gaussian smearing of 0.2 eV. Each energy had a search for lower electronic states. rev-vdW-DF2's also tested for a magnet, and the other methods have spin only where it found one. Free molecules and solids were relaxed in rev-vdW-DF2 too, in cells and meshes of their own, and each method has one cutoff for them and the slab. Atoms count as bonded within 1.22 times the sum of their covalent radii plus 0.1 Å, and hollows of different stacking aren't told apart. Wavenumbers are with the slab held still, so by the reduced mass the stretch of a bond to one of its atoms is too low, by up to about half where that atom is much the lighter.", "search": "The learned potential PET-MAD relaxed 32 starts, which were made by docking it at random sites. It then tried 16 changes to the lowest. Another learned potential relaxed 96 more starts. DFT relaxed 3 of the proposed structures.", "known_errors": ["Against 9 binding energies of H, O and small molecules on Ru, Rh and Ir, derived from measurements, the mean absolute error was 0.33 eV (29% of the mean size) in rev-vdW-DF2, 0.49 (43%) in r²SCAN+rVV10, 0.33 (29%) in optB88-vdW and 0.29 (25%) in RPBE. In rev-vdW-DF2, all of them were too strong. RPBE's error is mostly that of NH₃ and two alkanes, which it binds too weakly or not at all. In rev-vdW-DF2, 7 differences between them of over 0.2 eV (0.61 on average) were 25% off, and 100% had the right sign. So rev-vdW-DF2 missed our pass mark (0.2 eV and 25%, with differences under 50% off and 85% right in sign). Trends between faces are barely tested. No measured case had a halogen, a precursor or a large ligand, or was on Mo or a compound.", "A random 75 early fragments were searched again, about three times as hard and from another seed. In rev-vdW-DF2 that found a state over 0.1 eV lower (3% of a mean formation energy) in 6 of them, by at most 0.8 eV. The larger ones among them had had about 50 to 65 starts on PET-MAD, where later ones have 112."], "adsorption_energy_eV": {"reaction": "PH3(g) → PH3*", "rev-vdW-DF2": -1.12, "r²SCAN+rVV10": -1.24, "optB88-vdW": -1.08, "RPBE": -0.55, "range": "0.69 eV, 69% of their mean size (0.16 eV without RPBE)", "signs": "agree"}, "desorption": {"about": "Whole, by detailed balance with an ideal gas, assuming that every collision sticks with no barrier, on 15 sites a nm². It may react sooner. The adsorbate's atoms vibrate harmonically on a rigid slab, with imaginary modes and those under 50 cm⁻¹ raised to that, which understates the entropy of what is loosely bound.", "°C": [200, 300, 400], "rev-vdW-DF2_zero_point_change_on_adsorbing_eV": 0.1, "free_energy_of_adsorption_at_10_Pa_eV": {"rev-vdW-DF2": [0.1, 0.33, 0.57], "r²SCAN+rVV10": [-0.03, 0.21, 0.44], "optB88-vdW": [0.13, 0.37, 0.6], "RPBE": [0.66, 0.9, 1.13]}, "log10_rate_constant_per_s": {"rev-vdW-DF2": [5.2, 7.0, 8.3], "r²SCAN+rVV10": [3.9, 5.9, 7.4], "optB88-vdW": [5.5, 7.3, 8.6], "RPBE": [11.2, 12.0, 12.5], "range": [7.3, 6.1, 5.1], "range_without_RPBE": [1.6, 1.4, 1.2]}}, "in_rev-vdW-DF2": {"bonded": "P to 1 Rh", "bonds_to_the_slab_Å": {"P1–Rh(s)": [2.32]}, "own_bonds_Å": {"P1–H2": 1.43, "P1–H3": 1.43, "P1–H4": 1.42}, "bader_charge_e": 0.16, "bader_charges_e": {"P1": 1.53, "H2": -0.45, "H3": -0.46, "H4": -0.46}, "work_function_eV": {"clean": 4.84, "with_it": 4.54}, "d_band_centre_of_the_bonded_atoms_when_clean_eV": -2.07, "largest_move_of_a_slab_atom_Å": 0.21, "wavenumbers_cm-1": "74 96 224 258 494 498 976 1060 1077 2284 2307 2339", "poses_and_their_eV_above_it_on_the_structures_mesh": [["P to 1 Rh", 0.0], ["P to 2 Rh", 0.09], ["P to 1 Si", 0.34]], "structure_Å": "P1 0.00 0.00 1.82; H2 -1.33 -0.42 2.13; H3 0.67 -0.67 2.89; H4 -0.04 1.29 2.41; Rh(s) 0.82 -0.25 -0.33"}, "run_times": ["a search for a fragment's poses with the learned potential PET-MAD (100 atoms): 150 s on 16 vCPUs (AMD EPYC).", "relaxations with a learned potential, and not DFT (100 atoms): 9 s on one shared H100.", "rev-vdW-DF2 relaxation of a slab, 4 runs (96 to 100 atoms): 34 to 406 s each on 16 vCPUs (AMD EPYC, Intel Xeon).", "rev-vdW-DF2 single point on a slab, with a search for lower electronic states, 4 runs (96 to 100 atoms): 20 to 451 s each on 16 vCPUs (AMD EPYC, Intel Xeon).", "r²SCAN+rVV10 single point on a slab, with a search for lower electronic states, 2 runs (96 to 100 atoms): 98 to 147 s each on 16 vCPUs (AMD EPYC).", "optB88-vdW single point on a slab, with a search for lower electronic states, 2 runs (96 to 100 atoms): 34 to 240 s each on 16 vCPUs (AMD EPYC, Intel Xeon).", "RPBE single point on a slab, with a search for lower electronic states, 2 runs (96 to 100 atoms): 19 to 64 s each on 16 vCPUs (AMD EPYC, Intel Xeon).", "rev-vdW-DF2 force constants of an adsorbate by finite differences in the DFT code (100 atoms): 710 s on 16 vCPUs (Intel Xeon)."]}